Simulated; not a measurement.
{"formula": "NaVO2F2", "space_group": "P2_1", "property": "point defect", "of": {"defect": "Mo on V's site"}, "method": {"name": "r²SCAN supercell at one k-point, searched from several starting structures in PBEsol, relaxed in VASP, given its energies by single points in our DFT code, corrected for its size, and set against HSE06's band edges", "program": "VASP 6.6.1 for the supercells' structures, with our DFT code for their energies, our DFT code for the band edges and the permittivity, and pydefect 0.10.1 for the correction", "known_error": "Twenty donors' levels were 0.15 eV from measured ones on average, but the seven deeper than 0.1 eV were 0.4 off and the worst 1.4; formation energies were 0.5 eV off for Schottky and Frenkel pairs, nearly all in halides, and a like calculation of neutral oxygen vacancies was 0.8 eV off. All those tests but the oxygen vacancies' had VASP's energies for the supercells, and not our DFT code's. The cells weren't relaxed again in our DFT code, which would usually change the energies only slightly. A capture's relaxation and emission peak are more sensitive to that."}, "notes": ["Charges from +1 to −1 were calculated, in a supercell of 72 atoms whose images lie 9.5 Å apart. There, at one mean-value k-point, away from Γ, VASP relaxed ten defect structures with PBEsol, and then, with r²SCAN, the best at each charge that the defect held. A relaxation stops, often at its first step in the second functional, once it is predicted to gain under 4 meV more in the first or 8 meV in the second, and that gain is counted. One that runs out of steps may have up to 50 meV left. The size correction (after Kumagai and Oba) uses a static permittivity of 6 to 23 by axis.", "Only the nearest neighbours are listed, so longer bonds may be left out. In such a compound of V, HSE06's gap may be too wide as well as too narrow, and the levels' depths err with it. The edges' error also passes into the formation energies of charged states, and of those with a shallow or localised carrier.", "The remaining notes are on the crystal's structure and ground state.", "In a chromate or an alkali metal's vanadate, the gap in r²SCAN can be too wide, as four were by 15 to 23% in our tests."], "caution": "Some of these results are doubtful; see the notes after them.", "values": {"host_band_gap_eV": 3.86, "stable_charges": [1, 0], "further_charges_may_be_stable": true, "transition_levels": [{"charges": "+1/0", "above_valence_band_eV": 2.75, "below_conduction_band_eV": 1.11, "kind": "electron localised at the defect"}], "formation_energy_with_fermi_level_at_valence_band_top_eV": {"+1": -2.95, "0": -0.2}, "formation_energy_with_fermi_level_in_mid_gap_eV": -1.02, "growth_for_these_energies": {"favours_the_defect": "most", "chemical_potentials_from_elements_at_0_K_eV": {"Mo": -3.87, "V": -5.06}, "in_equilibrium_with": ["solid Mo₉O₂₆ from the Materials Project", "solid Na₂MoO₂F₄ (structure by analogy)", "solid Na₂VOF₄ from the Materials Project"]}, "unpaired_electrons": {"+1": 0, "0": 1}, "capture_of_a_carrier": {"charge_before": 0, "captures": "hole", "zero_phonon_line_eV": 2.75, "relaxation_energy_eV": 0.84, "mean_phonon_energy_meV": 83, "huang_rhys_factor": 10.1, "classical_barrier_to_nonradiative_capture_eV": 1.08, "emission_peak_if_radiative_eV": 1.91, "emission_width_at_300_K_eV": 0.65}}, "structure": {"cell": {"a": 6.38, "b": 3.532, "c": 7.151, "beta": 109.55}, "sites": [["Na", "2a", 0.1294, 0, 0.2143], ["V", "2a", 0.3638, 0.0394, 0.7854], ["O", "2a", 0.2162, 0.0427, 0.5582], ["O", "2a", 0.4065, 0.5116, 0.8598], ["F", "2a", 0.1237, 0.9988, 0.8873], ["F", "2a", 0.3587, 0.4985, 0.2423]], "relaxed_in": "r²SCAN", "starting_structure": "a measured one from the Crystallography Open Database"}, "ground_state": {"method": "r²SCAN", "program": "our DFT code", "energy_above_hull_meV_per_atom": 0, "magnetic_order": "none"}, "notes_on_the_results": {"notes": ["Its formation energy is below zero at every Fermi level, so either the crystal takes up this defect in bulk, or a competing phase that would limit it isn't listed.", "Aligned by the mean electrostatic potential, HSE06's valence-band top lies 0.72 eV below r²SCAN's, and its conduction-band bottom 0.56 eV above r²SCAN's, whose gap is 2.57 eV with the supercell's settings. Unless it is said below, a deep level stays put while those edges move, so its depth changes by that edge's shift.", "The formation energies and levels are from single points in our DFT code with r²SCAN, at the same k-point, on the structures that VASP relaxed: the perfect cell's and the defect's at a charge of +1, and also as the trapped electron distorts it. The elements' energies are our DFT code's too, as the chemical potentials are. The structures, the spins, the orbitals that decide which states count and the relaxation that follows a capture are VASP's. So are r²SCAN's own gap and band edges above, and the energy by which the perfect crystal traps a carrier, which therefore compares only roughly with the energies here.", "At the level (+1/0) the electron is localised on a single V (one with 2 F and 4 O neighbours). Its energy is taken from the orbital that it fills, in the distorted cell with that orbital empty, since r²SCAN would spread it out, and moves with the conduction-band bottom from r²SCAN to HSE06. It isn't known whether the defect can turn negative, since no starting structure put a second electron into the first one's distortion.", "At a charge of +1, it has 3 O at 1.68 to 1.85 Å and 2 F at 1.93 to 1.98 Å, where V had 3 O at 1.58 to 1.93 Å and 2 F at 1.85 to 1.91 Å. At a charge of 0 the defect has the localised electron. 72% of its orbital is on one V, with 10% on another V nearby. The first V's 4 bonds to O, of 1.60 to 2.46 Å, lengthen by between 0.00 and 0.10 Å, and its 2 bonds to F, of 1.85 to 1.90 Å, lengthen by 0.03 Å.", "At a charge of 0 the defect can capture a hole from the valence-band top, which frees 2.75 eV. The atoms then move, by 1.6 amu^½ Å in mass-weighted distance, and give 0.84 eV to phonons, so the emission peaks at 1.91 eV. Of that relaxation, 0.40 eV is the correction for the cell's size, mostly for the ions' polarisation beyond it. The motion and its forces are only those within the cell. By the forces that set off that motion, the phonons' mean energy is 83 meV, and so the Huang–Rhys factor is 10. That makes the band 0.62 eV wide at half its height in the cold, and 0.65 eV at 300 K. The two states' parabolas cross 1.1 eV up, which is the classical barrier to capture without light. Any error in HSE06's gap passes into these energies. Stiff modes rule the phonons' mean energy, so the Huang–Rhys factor is a lower bound. This isn't the light of a transition within Mo's own d or f shells, which wasn't calculated. The hole is taken from its band's edge, though by this method it first traps itself in this crystal, by 0.88 eV, which would lower the zero-phonon line by as much. In our tests in GaN, this method's emission peaks were 0.15 to 0.9 eV too low.", "Where Mo has a partly filled d or f shell, its levels are less sure, since r²SCAN misplaces such a shell. At a charge of −1 the extra electrons spread widely from each of the search's usual starting structures that settled in PBEsol, whose conduction band lies too low. So four distorted starting structures were relaxed again at a k-point where that band lies 0.07 eV higher. None gave a settled structure with those electrons localised in the gap. A DX centre isn't ruled out.", "By this method an electron also traps itself in the perfect crystal, by 0.77 eV, so no more than the rest of its depth binds it to the defect.", "F₂ and O₂ are taken as no richer than at 1000 K and 1 bar, and all else is at 0 K. With the Fermi level less than 2.95 eV above the valence-band top its energy is below zero, so it would form until it had pushed the Fermi level back."]}, "run_times": {"this_property": ["Our DFT code, r²SCAN single point (12 atoms, 60 k-points): 9 s on 4 vCPUs (AMD EPYC).", "Our DFT code, HSE06 single point with band energies (12 atoms, 60 k-points, bands at 4 k-points): 59 s on 16 vCPUs (AMD EPYC).", "Our DFT code, r²SCAN single point with band energies (12 atoms, 128 k-points, bands at 4 k-points): 13 s on 4 vCPUs (AMD EPYC).", "Our DFT code, r²SCAN DFPT Γ-point phonons, permittivity and Born charges with their ground state (12 atoms, 60 k-points, further k-points of its own for the field's response): 30 s on 16 vCPUs (AMD EPYC).", "pydefect, finite-size charge corrections, 18 runs: 3 to 5 s each on 4 vCPUs (AMD EPYC), summing to 58 s.", "Our DFT code, r²SCAN single point, 3 runs (72 atoms, 1 k-point): from 24 s to 48 s (charged cell) on 4 vCPUs (Intel Xeon), summing to 1.9 min.", "Our DFT code, r²SCAN single point with band energies (12 atoms, 128 k-points, bands at 16 k-points): 30 s on 4 vCPUs (Intel Xeon).", "Its runs, timed or not, include those on the perfect crystal, and any on an element, but not those behind its hull of competing phases."]}}